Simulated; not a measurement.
{"formula": "Co4Ni15Pd", "space_group": "P4/mmm", "property": "relaxed structure and formation energy", "method": {"name": "r²SCAN", "program": "dft", "known_error": "On magnetic metals in our tests, it missed measured formation enthalpies by 0.08 eV per atom and volumes by 2% on average. Its competing phases and elements may have used any of our builds. Put on one zero, their energies agreed within 0.13 meV per atom in nine of ten, but about one magnetic run in fifty ended in another state."}, "notes": ["A learned potential took the relaxation's first steps, and DFT finished it. No distortion of lower symmetry was looked for, except any that an order of spins or orbitals brings, so the crystal may be unstable against one.", "The hull is built from a list of measured and predicted phases of these elements, in the same method. Most of those were relaxed by a learned potential and then loosely by DFT, which in a few left the potential's cell as it was.", "In our tests the cohesive energies of 22 transition metals missed by 0.4 eV per atom on average, and a compound carries its elements' errors in proportion.", "The states at the Fermi level are averaged over about 0.1 eV.", "A label such as Co1 counts that element's sites, in the structure's order.", "The formation energy is relative to ferromagnetic fcc Co (lower in r²SCAN than its usual form), ferromagnetic fcc Ni and fcc Pd (ferromagnetic in r²SCAN, unlike the real metal; the moments lower that metal by about 10 meV per Pd atom).", "Our list of phases has no other structure of this formula, so none was compared.", "r²SCAN puts the magnetic metals Cr, Fe and Co too low in energy beside many of their compounds, so one that has been made can seem unstable, most of all where that element is among its competing phases. In our tests, the formation energies of CoSb, Co₂P, Zr₂Co, HfCo₂, FeGe, FeSi and Cr₃Si lay about 0.1 to 0.2 eV per atom above measured ones, but those of Pt's alloys with Cr or Fe (CrPt₃, FePt, FePt₃ and Fe₃Pt) lay about as far below.", "r²SCAN can give a metal moments that are too large, or that the real one lacks, and can choose the wrong order."], "values": {"formation_energy_eV_per_atom": 0.016, "energy_above_hull_meV_per_atom": 29, "cohesive_energy_eV_per_atom": 4.62, "band_gap_eV": 0.0, "states_at_fermi_level_per_eV_per_atom": 1.04, "unenhanced_sommerfeld_coefficient_mJ_per_K2_per_mol_of_atoms": 2.45, "density_g_per_cm3": 9.35, "volume_Å3_per_atom": 10.86, "magnetic_order": "ferromagnetic", "kind_of_order_is_decided_in_this_method": true, "net_moment_μB_per_formula_unit": 19.33, "dimensions_of_bonding": 3, "is_polar": false, "nearest_neighbours_Å": {"Co–Ni": 2.43, "Ni–Ni": 2.44, "Ni–Pd": 2.51}, "neighbours": {"Co1 and Co2": "12 Ni at 2.43 to 2.51 Å [cuboctahedron]", "Ni1": "4 Pd at 2.51 Å and 8 Ni at 2.57 Å [cuboctahedron]", "Ni2 and Ni6": "4 Co at 2.45 to 2.46 Å and 8 Ni at 2.45 to 2.51 Å [cuboctahedron]", "Ni3 and Ni4": "8 Ni at 2.44 to 2.45 Å and 4 Co at 2.51 Å [cuboctahedron]", "Ni5": "2 Co at 2.43 Å, 8 Ni (2 at 2.44, 4 at 2.51 and 2 at 2.57 Å) and 2 Pd at 2.57 Å [cuboctahedron]", "Pd": "12 Ni (4 at 2.51 and 8 at 2.57 Å) [cuboctahedron]"}, "shortest_distances_of_other_pairs_Å": {"Co–Co": 3.37, "Co–Pd": 3.51, "Pd–Pd": 3.55}, "lowest_mixture_of_other_formulas": [{"formula": "CoNi8", "space_group": "I4/mmm", "share_of_atoms": 0.686, "formation_energy_eV_per_atom": -0.007, "structure_is_from": "Alexandria"}, {"formula": "CoNi", "space_group": "Pmma", "share_of_atoms": 0.248, "formation_energy_eV_per_atom": -0.024, "structure_is_from": "our own calculations"}, {"formula": "NiPd3", "space_group": "P4/mmm", "share_of_atoms": 0.067, "formation_energy_eV_per_atom": -0.023, "structure_is_by_analogy": true}], "energy_above_that_mixture_meV_per_atom": 29}, "structure": {"cell": {"a": 3.554, "c": 17.192}, "sites": [["Co", "2g", 0, 0, 0.2042], ["Co", "2g", 0, 0, 0.402], ["Ni", "1c", 0.5, 0.5, 0], ["Ni", "2e", 0, 0.5, 0.5], ["Ni", "2h", 0.5, 0.5, 0.2048], ["Ni", "2h", 0.5, 0.5, 0.4016], ["Ni", "4i", 0, 0.5, 0.1078], ["Ni", "4i", 0, 0.5, 0.3032], ["Pd", "1a", 0, 0, 0]], "relaxed_in": "r²SCAN", "before_relaxation": {"source": "a calculated one from the Alexandria database", "space_group": "P4/mmm", "cell": {"a": 3.555, "c": 17.635}, "sites": [["Co", "2g", 0, 0, 0.2036], ["Co", "2g", 0, 0, 0.4018], ["Ni", "1c", 0.5, 0.5, 0], ["Ni", "2e", 0, 0.5, 0.5], ["Ni", "2h", 0.5, 0.5, 0.2051], ["Ni", "2h", 0.5, 0.5, 0.4016], ["Ni", "4i", 0, 0.5, 0.1075], ["Ni", "4i", 0, 0.5, 0.3035], ["Pd", "1a", 0, 0, 0]]}}, "run_times": {"relaxation_and_ground_state": ["The learned potential PET-OMat, first guess at the structure, which DFT may not use (20 atoms): 13 s on 4 vCPUs (AMD EPYC).", "r²SCAN single point, 2 runs (20 atoms): 15 s (50 k-points, spin-polarised) and 16 s (256 k-points, light settings) on 4 vCPUs (AMD EPYC).", "r²SCAN single point, 43 runs (spin-polarised): from 10 s (20 atoms, 256 k-points, light settings) to 2.0 min (20 atoms, 1,014 k-points) on 16 vCPUs, summing to 24 min.", "r²SCAN relaxation, 4 runs (spin-polarised): from 28 s (20 atoms, 256 k-points, 6 steps) to 6.6 min (40 atoms, 484 k-points, 4 steps) on 16 vCPUs, summing to 9.5 min.", "r²SCAN single point, 13 runs (40 atoms, 128 k-points, spin-polarised, light settings): 22 min to 2.3 h each on 32 vCPUs (Intel Xeon), summing to 16 h.", "r²SCAN single point, 5 runs (40 atoms, 128 k-points, spin-polarised, light settings): 2.8 to 6.4 min each on 16 vCPUs (AMD EPYC), summing to 26 min.", "r²SCAN single point, with its SCF unconverged, 5 runs (40 atoms, 128 k-points, spin-polarised, light settings): 6.0 to 13 min each on 16 vCPUs (AMD EPYC), summing to 52 min.", "r²SCAN single point with band energies (20 atoms, 968 k-points, bands at 130 k-points, spin-polarised): 2.4 min on 16 vCPUs (Intel Xeon).", "Together these used 558 vCPU-hours."]}}